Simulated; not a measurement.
{"about": "The threshold displacement energy is the least kinetic energy that one atom of a crystal has to be given for a defect to be left behind. It decides which ions and electrons damage the crystal in plasma etching, ion implantation and electron microscopy, and it depends strongly on the direction of the kick.", "case": "Si, bonded to 4 Ge, in SiGe (zinc blende structure), kicked in one direction (about 3° off [−1 −1 −1], 68° from pointing at a bonded neighbour)", "series": ["Displacing Si, bonded to 4 Ge, in SiGe (zinc blende structure), as the kick's direction (indexed in cubic axes) changes", "Displacing an atom A, bonded to 4 X, in crystals AX of the zinc blende structure, with the kick's direction fixed (about 3° off [−1 −1 −1], 68° from pointing at a bonded neighbour), as the crystal changes"], "method": "Born–Oppenheimer molecular dynamics in r²SCAN, in VASP (plane waves to 300 eV, the PAW files Si, Ge, one mean-value k-point, no spin, and Gaussian smearing of 0.1 eV), in a cell of 144 atoms at the lattice constants of r²SCAN. One atom of the relaxed crystal is given the kick, and our own velocity Verlet integrator moves the atoms on VASP's forces. Friction on the half of the atoms that lie farthest from the kick stands in for the rest of the crystal. A trajectory ends once every atom is back on a site of its own element, though not necessarily its first one, or once the damage has stopped changing. What is left is then relaxed, and counts as damage if an atom is still out of place and the cell lies over 0.5 eV above the perfect one. The kick is raised in strides of 20%, or more while no atom gets far, and the first stride that leaves damage is halved. Where an atom first went over 1.8 bonds and came back, at under two thirds of the threshold, the kicks 9.5% on either side are tried too. This ordered crystal stands in for the alloy in chips, which is random.", "limits": "The nuclei are classical and start at rest, with no thermal or zero-point motion, which would blur the threshold. The electrons stay in their lowest state without spin, so excited states and doping play no part. The cell as a whole is neutral, though a vacancy and an interstitial in it can take opposite charges. Damage counts as lasting if it's still there at the end, however small the barrier to its healing, so much of it may not survive at room temperature. A stronger kick doesn't always leave more damage, and a narrow window of damage can be missed between the kicks that were tried, or below them.", "tests_of_the_method": "The cell's size, the friction and the rules for ending a trajectory were tested without DFT, on 180 thresholds in eight classical models of Si, diamond, SiC, GaN, CdTe, quartz and MgO, against longer runs in cells of about 4,000 atoms with no friction, and with the damage relaxed in both. Of the thresholds for any damage, 60% were the same and 86% within 20%, but 8% differed by over a factor of 1.5, and those for a vacancy and an interstitial did about as well. In the same models a search in steps of 9.5% found a lower window of damage in a tenth of the cases, a median 30% lower. The PAW files' errors at short range are from two free atoms' energy in r²SCAN, in VASP at 400 eV, less that with all electrons, in PySCF. Of 24 relaxed vacancy–interstitial pairs that were drawn at random (in Al2O3, AlN, GaAs, Ge, MgO, Si3N4, SiC, SiGe, SiO2), and run for 0.5 ps at about 250 K, 24 lasted. ", "lab_check": "In tetrahedral semiconductors this method passed its check against measurements. It sets r²SCAN's least threshold for a vacancy and an interstitial, over 10 to 16 directions, against one study's least threshold for each atom, as measured by irradiation with electrons: Si in Si, 10.4 against 12.9 eV (−19%, Loferski and Rappaport, Phys. Rev. 111, 432 (1958)); Ge in Ge, 9.52 against 14.5 eV (−34%, Loferski and Rappaport, Phys. Rev. 111, 432 (1958)); C in diamond, 31.1 against 35 eV (−11%, Phys. Rev. B 14, 3690 (1976)); C in SiC (3C), 18 against 21 eV (−14%, Limoge, C. R. Physique 9, 370 (2008)); As in GaAs, 10.4 against 10 eV (+4%, Barry et al., IEEE Trans. Nucl. Sci. 37, 1726 (1990)); P in InP, 10.4 against 8 eV (+30%, Massarani and Bourgoin, Phys. Rev. B 34, 2470 (1986)); Ga in GaN, 23.7 against 19 eV (+25%, IEEE Trans. Nucl. Sci. (2002)). The median error is 19%, against a pass mark of 25%. Of the 13 pairs whose measured values differ by a factor of 1.5 or more, 11 are in the right order, against a mark of 80%, and the error in their log ratios is 32% of those ratios' size, against a mark of 50%. Our rule for an empty site was changed after InP's first results had been seen. That is 7 of the 14 atoms that were planned, and the rest were left out for their cost and their little use in chips. Indium in InP wasn't among them, as its two measurements disagree (3 to 4 eV, and 6.7), but our 10.4 eV is at least 55% over both, and with 6.7 the pairs' order would just miss its mark. Our damage may be among any element and has to last only a picosecond or less, whereas a measurement is put down to one element, and sees only defects that last far longer.", "crystal_in_r²SCAN": {"name": "SiGe (zinc blende structure)", "axes_in_which_directions_are_indexed_Å": {"a": [5.553, 0.0, 0.0], "b": [0.0, 5.553, 0.0], "c": [0.0, 0.0, 5.553]}, "volume_per_atom_Å³": 21.41, "masses_Da": {"Si": 28.08, "Ge": 72.63}, "shortest_distance_between_the_supercell's_images_Å": 16.2, "the_struck_atom's_bonds_Å": {"Ge": [2.4, 2.4, 2.4, 2.4]}, "the_struck_atom's_Bader_charge": 0.37, "mean_Bader_charges": {"Si": 0.37, "Ge": -0.37}}, "direction": {"name": "about 3° off [−1 −1 −1], 68° from pointing at a bonded neighbour", "unit_vector": [-0.579, -0.539, -0.612], "atoms_near_its_line": [{"element": "Ge", "ahead_Å": 0.7, "aside_Å": 2.3}, {"element": "Ge", "ahead_Å": 0.79, "aside_Å": 2.27}, {"element": "Ge", "ahead_Å": 0.91, "aside_Å": 2.23}, {"element": "Si", "ahead_Å": 3.2, "aside_Å": 2.28}, {"element": "Si", "ahead_Å": 3.31, "aside_Å": 2.12}, {"element": "Ge", "ahead_Å": 4.01, "aside_Å": 2.27}, {"element": "Ge", "ahead_Å": 4.1, "aside_Å": 2.09}]}, "threshold_displacement_energy_in_r²SCAN": {"for_any_lasting_damage": {"eV": 9.52, "between_eV": [9.09, 9.95]}, "for_a_vacancy_and_an_interstitial": {"eV": 9.52, "between_eV": [9.09, 9.95]}, "about": "Each is the middle of the two kicks that it lies between. The second needs an empty site: one that is left over when as many sites as possible are each given an atom of their own, within 0.8 of their shortest bond, or 0.65 for an atom of another element that has a nearer site. The second is usually sought up to three times the first, or 153 eV. The first also counts switched bonds and swapped atoms, if they cost over 0.5 eV. Either counts damage among any of the crystal's elements, and not only the struck one."}, "kicks_tried_in_r²SCAN": [{"kick_eV": 6.91, "outcome": "no damage: the crystal healed", "farthest_move_of_the_struck_atom_Å": 2.64, "most_kinetic_energy_of_another_atom_eV": 3.0, "fs": 361, "steps": 100, "drift_in_energy_as_percent_of_the_kick": 0.7}, {"kick_eV": 8.29, "outcome": "no damage: the crystal healed", "farthest_move_of_the_struck_atom_Å": 3.1, "most_kinetic_energy_of_another_atom_eV": 2.7, "fs": 245, "steps": 75, "drift_in_energy_as_percent_of_the_kick": 0.6}, {"kick_eV": 9.09, "outcome": "no damage: the crystal healed", "farthest_move_of_the_struck_atom_Å": 3.44, "most_kinetic_energy_of_another_atom_eV": 2.3, "fs": 271, "steps": 81, "drift_in_energy_as_percent_of_the_kick": 0.1}, {"kick_eV": 9.95, "outcome": "damage (empty sites: 1 Si; atoms between sites or sharing one: 1 Si)", "farthest_move_of_the_struck_atom_Å": 5.06, "most_kinetic_energy_of_another_atom_eV": 0.2, "stored_energy_eV": 7.02, "fs": 450, "steps": 109, "drift_in_energy_as_percent_of_the_kick": 0.0}], "course_of_the_weakest_damaging_kick_in_r²SCAN": {"kick_eV": 9.95, "columns": ["fs", "the struck atom's distance from its site, Å", "its kinetic energy, eV", "the cell's potential energy, eV"], "rows": [[4.04, 0.33, 9.43, 0.53], [5.44, 0.44, 9.11, 0.86], [8.31, 0.67, 8.4, 1.55], [11.31, 0.89, 7.74, 2.19], [17.65, 1.33, 6.73, 3.15], [24.44, 1.78, 5.79, 4.04], [38.26, 2.55, 3.35, 6.42], [55.08, 3.2, 1.32, 8.12], [82.45, 3.81, 0.49, 8.59], [127.17, 4.67, 0.52, 8.5], [186.79, 4.89, 0.02, 8.05], [276.22, 5.05, 0.01, 8.55], [415.33, 4.69, 0.01, 7.93]], "highest_potential_energy": {"eV": 8.63, "as_percent_of_the_kick": 87, "fs": 286.2, "the_struck_atom's_distance_from_its_site_Å": 5.06}, "most_kinetic_energy_of_another_atom": {"element": "Ge", "eV": 0.2, "fs": 181.8}, "closest_approaches_Å": {"Ge–Ge": 2.83, "Ge–Si": 2.24, "Si–Si": 2.39}, "error_of_the_PAW_files_for_two_free_atoms_that_close_as_percent_of_the_kick": "No two atoms came within the range that was tested."}, "what_it_leaves_in_r²SCAN": {"kick_eV": 9.95, "the_struck_atom_ends": "between sites, 4.7 Å from its start", "empty_sites": [{"element": "Si", "from_the_struck_atom's_site_Å": 0.0}], "atoms_out_of_place": 1, "those_atoms": [{"atom": "the struck Si (number 0)", "moved_Å": 4.7, "nearest_site": "Ge", "from_that_site_Å": 2.34, "from_the_nearest_empty_site_or_its_periodic_image_Å": 4.7, "neighbours_Å": [["Ge", 2.5], ["Ge", 2.52], ["Ge", 2.52], ["Ge", 2.63], ["Si", 2.77]]}], "atoms_that_took_a_like_atom's_site": 0, "stored_energy_eV": 7.02, "stored_as_percent_of_the_kick": 71}, "energies_by_method": {"about": "Single points in VASP, without spin, on the r²SCAN structures from the kick of 9.95 eV, each less the perfect cell's energy in the same method. They show how far the methods agree on the energies behind the threshold, and aren't thresholds themselves.", "potential_energy_of_its_highest_frame": {"r²SCAN": {"eV": 8.63}, "PBEsol": {"eV": 6.83, "percent_over_r²SCAN": -20.8}, "RPBE": {"eV": 7.01, "percent_over_r²SCAN": -18.8}, "HSE06": {"eV": 8.81, "percent_over_r²SCAN": 2.1}, "with_other_settings": {"r²SCAN on four k-points": {"eV": 8.69, "percent_over_r²SCAN": 0.7}, "r²SCAN at 500 eV, with the PAW files Si_GW, Ge_d_GW": {"eV": 8.62, "percent_over_r²SCAN": -0.2}}, "the_methods_agree_on_its_sign": true}, "energy_stored_in_the_relaxed_damage": {"r²SCAN": {"eV": 7.02}, "PBEsol": {"eV": 5.49, "percent_over_r²SCAN": -21.8}, "RPBE": {"eV": 5.64, "percent_over_r²SCAN": -19.7}, "HSE06": {"eV": 7.22, "percent_over_r²SCAN": 2.8}, "with_other_settings": {"r²SCAN on four k-points": {"eV": 7.07, "percent_over_r²SCAN": 0.8}, "r²SCAN at 500 eV, with the PAW files Si_GW, Ge_d_GW": {"eV": 7.01, "percent_over_r²SCAN": -0.1}}, "the_methods_agree_on_its_sign": true}, "spin": "In r²SCAN, a start from parallel moments on the atoms around the damage finds no lower state with spin."}, "projectiles_from_r²SCAN's_threshold_for_any_damage": {"about": "The least energy with which each could hand a free atom of this element 9.52 eV, in one head-on collision. These aren't a real ion's thresholds: it loses energy on its way in and pushes on several atoms at once, but in a compound can hand on more by way of another element's atom.", "ions_eV": {"H": 71.2, "He": 21.8, "B": 11.9, "F": 9.89, "Ar": 9.82, "As": 12.0, "Xe": 16.4}, "electron_keV": 110.0}, "further_tests": ["In one r²SCAN trajectory at about 240 K, the relaxed damage from the kick of 9.95 eV was still there after 0.5 ps."], "structures": {"about": "Lengths are in Å, positions are Cartesian, and atoms are counted from 0.", "primitive_cell": {"symbols": ["Si", "Ge"], "cell": [[0.0, 2.7765, 2.7765], [2.7765, 0.0, 2.7765], [2.7765, 2.7765, 0.0]], "positions": [[5.5531, 2.7765, 2.7765], [1.3883, 1.3883, 1.3883]]}, "struck_atom_of_the_primitive_cell": 0, "supercell_in_primitive_vectors": [[-5, 2, 2], [-2, 5, -1], [2, 1, -5]], "struck_atom_of_the_supercell": {"number": 0, "starts_at": [19.436, -8.33, 0.0]}, "supercell_after_the_kick_of_9.95_eV": {"symbols": ["Si", "Ge", "Si", "Ge", "Si", "Ge", "Si", "Ge", "Si", "Ge", "Si", "Ge", "Si", "Ge", "Si", "Ge", "Si", "Ge", "Si", "Ge", "Si", "Ge", "Si", "Ge", "Si", "Ge", "Si", "Ge", "Si", "Ge", "Si", "Ge", "Si", "Ge", "Si", "Ge", "Si", "Ge", "Si", "Ge", "Si", "Ge", "Si", "Ge", "Si", "Ge", "Si", "Ge", "Si", "Ge", "Si", "Ge", "Si", "Ge", "Si", "Ge", "Si", "Ge", "Si", "Ge", "Si", "Ge", "Si", "Ge", "Si", "Ge", "Si", "Ge", "Si", "Ge", "Si", "Ge", "Si", "Ge", "Si", "Ge", "Si", "Ge", "Si", "Ge", "Si", "Ge", "Si", "Ge", "Si", "Ge", "Si", "Ge", "Si", "Ge", "Si", "Ge", "Si", "Ge", "Si", "Ge", "Si", "Ge", "Si", "Ge", "Si", "Ge", "Si", "Ge", "Si", "Ge", "Si", "Ge", "Si", "Ge", "Si", "Ge", "Si", "Ge", "Si", "Ge", "Si", "Ge", "Si", "Ge", "Si", "Ge", "Si", "Ge", "Si", "Ge", "Si", "Ge", "Si", "Ge", "Si", "Ge", "Si", "Ge", "Si", "Ge", "Si", "Ge", "Si", "Ge", "Si", "Ge", "Si", "Ge"], "cell": [[11.1062, -8.3296, -8.3296], [11.1062, -8.3296, 8.3296], [-11.1062, -8.3296, 8.3296]], "positions": [[16.75, -11.04, -2.74], [15.26, -9.62, -1.28], [19.4, -11.12, 2.79], [15.31, -12.47, 1.38], [19.44, -13.89, 5.57], [15.25, -15.28, 4.18], [22.22, -11.1, 5.55], [18.05, -12.51, 4.19], [19.44, -16.66, 8.33], [15.25, -18.05, 6.94], [13.92, -5.55, -2.76], [9.72, -6.94, -4.16], [13.85, -8.24, 0.09], [9.72, -9.71, -1.38], [16.79, -5.62, -0.04], [12.5, -6.92, -1.39], [13.92, -11.09, 2.78], [9.72, -12.49, 1.39], [16.78, -8.36, 2.71], [12.5, -9.72, 1.41], [13.85, -13.9, 5.57], [9.75, -15.22, 4.19], [16.66, -11.11, 5.55], [12.51, -12.48, 4.16], [19.44, -8.33, 5.54], [15.34, -9.7, 4.13], [13.84, -16.67, 8.32], [9.39, -17.88, 7.1], [16.64, -13.89, 8.32], [12.42, -15.29, 6.95], [19.43, -11.09, 8.32], [15.25, -12.5, 6.94], [13.85, -19.42, 11.09], [9.75, -20.8, 9.77], [11.11, -5.54, 0.0], [6.94, -6.95, -1.38], [8.33, -11.1, 2.77], [4.14, -12.48, 1.39], [11.11, -8.32, 2.79], [6.94, -9.71, 1.38], [13.92, -5.55, 2.78], [9.73, -6.95, 1.38], [8.3, -13.87, 5.55], [4.21, -15.28, 4.19], [11.12, -11.1, 5.56], [6.94, -12.48, 4.15], [13.92, -8.33, 5.53], [9.72, -9.72, 4.17], [16.66, -5.55, 5.56], [12.52, -6.94, 4.16], [10.98, -13.96, 8.35], [7.31, -15.4, 7.12], [13.86, -11.14, 8.33], [9.71, -12.5, 6.92], [16.65, -8.32, 8.32], [12.52, -9.72, 6.92], [10.97, -16.64, 11.02], [7.3, -17.87, 9.6], [13.79, -13.95, 11.04], [9.41, -15.39, 9.6], [5.54, -8.34, 2.77], [1.32, -9.71, 1.37], [8.33, -5.57, 2.75], [4.15, -6.96, 1.36], [11.12, -2.78, 2.77], [6.95, -4.18, 1.37], [5.55, -11.1, 5.54], [1.41, -12.5, 4.18], [8.33, -8.34, 5.56], [4.15, -9.72, 4.16], [11.12, -5.56, 5.55], [6.95, -6.96, 4.15], [8.33, -11.11, 8.33], [4.23, -12.53, 6.96], [11.14, -8.34, 8.33], [6.94, -9.73, 6.95], [13.86, -5.53, 8.32], [9.75, -6.97, 6.94], [8.35, -13.87, 11.12], [4.26, -15.25, 9.74], [11.1, -11.11, 11.11], [6.94, -12.49, 9.73], [13.91, -8.32, 11.12], [9.72, -9.72, 9.71], [11.1, -13.88, 13.88], [6.95, -15.25, 12.49], [5.55, -2.77, 2.74], [1.31, -4.2, 1.35], [8.43, 0.1, 2.7], [4.15, -1.39, 1.37], [2.75, -8.33, 5.52], [-1.39, -9.74, 4.16], [5.55, -5.59, 5.56], [1.31, -6.98, 4.13], [8.41, -2.78, 5.55], [4.1, -4.23, 4.11], [2.81, -11.13, 8.33], [-1.39, -12.49, 6.94], [5.55, -8.34, 8.33], [1.41, -9.74, 6.94], [8.43, -5.63, 8.42], [4.14, -6.96, 6.94], [10.99, -2.7, 8.29], [7.04, -4.25, 7.02], [5.55, -11.1, 11.11], [1.41, -12.5, 9.72], [8.34, -8.34, 11.12], [4.15, -9.71, 9.74], [11.13, -5.56, 11.12], [6.93, -6.96, 9.74], [8.33, -11.1, 13.89], [4.16, -12.48, 12.51], [11.11, -8.32, 13.89], [6.94, -9.72, 12.5], [8.34, -13.87, 16.65], [4.15, -15.25, 15.27], [5.55, 2.79, 2.77], [1.4, 1.39, 1.4], [2.77, -2.76, 5.57], [-1.39, -4.15, 4.18], [5.69, 0.1, 5.64], [1.39, -1.37, 4.16], [0.03, -8.32, 8.31], [-4.17, -9.71, 6.93], [2.8, -5.54, 8.34], [-1.38, -6.95, 6.94], [5.69, -2.69, 8.43], [1.39, -4.17, 6.96], [2.75, -8.33, 11.13], [-1.36, -9.72, 9.69], [5.55, -5.56, 11.12], [1.4, -6.93, 9.72], [2.75, -11.1, 13.89], [-1.38, -12.53, 12.45], [5.54, -8.33, 13.89], [1.33, -9.71, 12.53], [5.55, -11.1, 16.66], [1.33, -12.46, 15.28], [0.01, -2.77, 8.33], [-4.17, -4.16, 6.94], [0.02, -5.53, 11.1], [-4.18, -6.91, 9.69], [-0.12, -8.37, 13.95], [-4.06, -9.63, 12.4]]}}, "run_times": ["r²SCAN relaxation of the crystal's own cell in VASP (2 atoms): 33 s on 16 vCPUs (AMD EPYC).", "r²SCAN relaxation in VASP (144 atoms): 229 s on 32 vCPUs (AMD EPYC).", "a leg of a r²SCAN trajectory in VASP, 5 runs (144 atoms): 370 to 3,648 s each on 32 vCPUs (AMD EPYC).", "r²SCAN relaxation after a trajectory, in VASP (144 atoms): 450 s on 32 vCPUs (AMD EPYC).", "single points in VASP (r²SCAN, PBEsol, RPBE), 3 runs (144 atoms): 121 to 131 s each on 32 vCPUs (AMD EPYC, Intel Xeon).", "single point in VASP (r²SCAN), 7 runs (144 atoms): 186 to 808 s each on 32 vCPUs (AMD EPYC, Intel Xeon).", "single points in VASP (r²SCAN, HSE06), 3 runs (144 atoms): 985 to 1,858 s each on 32 vCPUs (AMD EPYC).", "r²SCAN single point in VASP, with Bader's charges by critic2 (144 atoms): 173 s on 32 vCPUs (AMD EPYC)."]}